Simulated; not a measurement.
{"formula": "Y2Cu2O5", "space_group": "C2/m", "property": "effective masses", "method": {"name": "r²SCAN without spin–orbit coupling or phonons, as the bare bands' conductivity masses, averaged over each edge's carriers at 300 K", "program": "The DFT code and BoltzTraP2 26.3.1"}, "notes": ["A carrier's mass is the harmonic mean over directions.", "The distance to the next band is the least at one k-point, among the states within 0.1 eV of the edge.", "The masses are averaged over magnetic domains.", "The moments are held in their order, which a real crystal may have lost at 300 K. Another order, even of nearly the same energy, can halve or double a heavy mass.", "The remaining notes are on the crystal's structure and ground state.", "r²SCAN can choose the wrong magnetic order, or give one to a crystal that really has none."], "caution": "Some of these results are doubtful; see the notes after them.", "values": {"electron_mass_mₑ": 4.4, "electron_masses_by_direction_mₑ": {"along b": 1.7, "at 10° from the normal to the ab plane": 13, "at 10° from a": 34}, "electron_density_of_states_mass_mₑ": 9.7, "effective_density_of_conduction_states_at_300_K_per_cm3": 7.6e+20, "distance_to_the_next_conduction_band_of_its_spin_eV": 0.84, "hole_mass_mₑ": 1.0, "hole_masses_by_direction_mₑ": {"along b": 0.38, "at 17° from the normal to the ab plane": 4.0, "at 17° from a": 28}, "hole_density_of_states_mass_mₑ": 3.4, "effective_density_of_valence_states_at_300_K_per_cm3": 1.6e+20, "distance_to_the_next_valence_band_of_its_spin_eV": 0.04}, "structure": {"cell": {"a": 12.34, "b": 3.894, "c": 4.89, "beta": 111.68}, "sites": [["Y", "4i", 0.3816, 0, 0.0977], ["Cu", "4i", 0.1033, 0, 0.3983], ["O", "2a", 0, 0, 0], ["O", "4i", 0.1903, 0, 0.8042], ["O", "4i", 0.4096, 0, 0.6245]], "relaxed_in": "r²SCAN", "starting_structure": "a calculated one from the Alexandria database"}, "ground_state": {"method": "r²SCAN", "program": "dft", "energy_above_hull_meV_per_atom": 61, "magnetic_order": "antiferromagnetic"}, "notes_on_the_results": {"notes": ["The gap of these bands, 0.95 eV, is well under HSE06's, 3.11, but HSE06 can overstate the gaps of such compounds, so either may be the nearer.", "The magnetic cell is twice as large as the crystal's primitive cell. That folds the bands, so the next band can be the same one, brought from another wavevector.", "The remaining notes are on the crystal's structure and ground state.", "Another structure of this formula, a measured one (COD 1539599) in space group Pna2_1, lies 30 meV per atom below the crystal.", "Without a U, the gap in r²SCAN of a compound with moments on an open d shell can be several times too narrow."], "on_the_method": {"known_error": "We have no test on magnets or on bands as narrow as its electrons', whose masses depend strongly on the functional, and whose real carriers often hop as small polarons."}}, "run_times": {"this_property": ["r²SCAN single point with band energies, 6 runs (18 atoms, 180 k-points, spin-polarised): from 19 s (bands at 1 k-point) to 60 s (bands at 303 k-points) on 16 vCPUs, summing to 4.4 min.", "BoltzTraP2, band interpolation and Boltzmann transport (18 atoms, 8 bands, 676 irreducible k-points): 13 s on 4 vCPUs (Intel Xeon).", "Together these used 71 vCPU-minutes."]}}